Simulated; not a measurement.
{"formula": "K2Na(O2)2", "space_group": "Ibam", "property": "magnetic ground state among collinear orders", "method": {"name": "r²SCAN", "program": "dft", "known_error": "On oxides and halides that come out as metals without a U in our tests, it told rightly whether a magnet has a net moment or is an antiferromagnet in 25 of 44, and gave moments to 32 of 38 that have no magnetic order. Its competing phases and elements may have used any of our builds. Put on one zero, their energies agreed within 0.13 meV per atom in nine of ten, but about one magnetic run in fifty ended in another state."}, "notes": ["The moments are spins alone, and a site's is that within a sphere whose radius is about 0.4 of its atom's shortest bond.", "A label such as O1 counts that element's sites, in the structure's order.", "r²SCAN can give a metal moments that are too large, or that the real one lacks, and can choose the wrong order."], "caution": "Some of these results are doubtful; see the notes after them.", "structure": {"cell": {"a": 6.383, "b": 9.78, "c": 6.736}, "sites": [["K", "8g", 0, 0.3375, 0.25], ["Na", "4a", 0, 0, 0.25], ["O", "8j", 0.1613, 0.1378, 0], ["O", "8j", 0.2392, 0.5081, 0]], "relaxed_in": "r²SCAN", "starting_structure": "a calculated one from the Alexandria database"}, "values": {"magnetic_order": "ferromagnetic", "kind_of_order_is_decided_in_this_method": false, "net_moment_μB_per_formula_unit": 1.0, "magnetisation_T": 0.11, "site_moments_μB": {"O1": 0.17, "O2": 0.19}, "spin_polarisation_at_fermi_level_percent": -100, "whole_band_gap_of_the_insulating_spin_eV": 3.83, "list_of_orders": [{"order": "parallel spins", "energy_meV_per_magnetic_atom": 0}, {"order": "spins opposed in all of the O2–O2 pairs at 3.37 Å and none of the O1–O2 pairs at 3.65 Å", "energy_meV_per_magnetic_atom": 0.1}, {"order": "spins opposed in all of the O2–O2 pairs at 3.37 Å and all of the O1–O2 pairs at 3.65 Å", "energy_meV_per_magnetic_atom": 2.2}]}, "ground_state": {"method": "r²SCAN", "program": "dft", "energy_above_hull_meV_per_atom": 0}, "notes_on_the_results": {"notes": ["By their coarse meshes of k-points, the list's energies can be several meV off.", "The polarisation is averaged over about 0.1 eV, and is negative since it favours the minority spin.", "The crystal's relaxation moved far from the starting structure.", "The crystal's relaxation began in space group Cc with 14 atoms in the primitive cell, and ended within 0.03 Å of the higher symmetry of space group Ibam.", "The magnetic order is undecided, since the lowest states are too close to rank with confidence. One of them has opposed spins and no net moment, and the values are for another.", "This is the lowest state found from 18 collinear starts. The list's distances and energies, per O, are from rougher runs with fewer k-points, on the structure relaxed from parallel spins. With the two compared states relaxed and with the full k-points, the best other state lies 0.1 meV per O higher. The list leaves out further states, from +2.4 up.", "It is a half-metal, with its gap in the majority spin. The crystal's O₂ or O₃ groups have unpaired electrons, which r²SCAN spreads into a band. The superoxides of K, Rb and Cs are really insulators (Kováčik et al., 2012, arXiv:1206.1423), and this crystal may well be one too."]}}